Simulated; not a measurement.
{"material": "Nb2B3", "structure_type": "space group Cmcm", "space_group": "Cmcm (63)", "method": "Plane-wave PAW DFT, on a perfect, fully ordered crystal. r²SCAN, PBEsol and RPBE each relaxed it at 0 K within its space group, and searched its primitive cell for a lower electronic or magnetic state. Each keeps its own lattice. The main method is r²SCAN, whose lattice and moments any further method takes, with no such search. Spin–orbit coupling is left out unless it's named. The linearised Boltzmann equation was solved with harmonic phonons and their couplings from density-functional perturbation theory. It leaves out thermal expansion, anharmonicity, defects, and scattering by other electrons or by spins. A mean resistivity is that of the mean conductivity. A mean free path is the Fermi surface's ρλ over the resistivity, unless it's weighted by the current.", "lab_check": "This method missed its lab check. At room temperature the main method differed from the measured phonon-limited resistivities of 10 compounds by a factor of 1.6 on average (7 too low). Studies of one compound can differ by 70%. It differed from 16 less certain values, most of which include defects' resistance, by a factor of 1.9 on average (15 too low).", "conventional_cell_by_method": {"r²SCAN": {"a_A": 3.3084, "b_A": 19.4911, "c_A": 3.1277}, "PBEsol": {"a_A": 3.2821, "b_A": 19.4154, "c_A": 3.1163}, "RPBE": {"a_A": 3.3285, "b_A": 19.6218, "c_A": 3.1475}}, "primitive_cell_in_r²SCAN": {"vectors_A": [[1.6542, -9.7455, 0.0], [1.6542, 9.7455, 0.0], [0.0, 0.0, 3.1277]], "fractional_sites": [["Nb", 0.9311, 0.0689, 0.25], ["Nb", 0.0689, 0.9311, 0.75], ["Nb", 0.2025, 0.7975, 0.25], ["Nb", 0.7975, 0.2025, 0.75], ["B", 0.6156, 0.3844, 0.25], ["B", 0.3844, 0.6156, 0.75], ["B", 0.5229, 0.4771, 0.25], ["B", 0.4771, 0.5229, 0.75], ["B", 0.3349, 0.6651, 0.25], ["B", 0.6651, 0.3349, 0.75]]}, "by_method": {"r²SCAN": {"resistivity_uohm_cm": {"295 K": {"along a": 11.8, "along b": 16.3, "along c": 8.79, "mean": 11.6}, "373 K": {"along a": 16.3, "along b": 22.6, "along c": 12.2, "mean": 16.0}, "673 K": {"along a": 32.7, "along b": 45.6, "along c": 24.6, "mean": 32.2}}, "at_295_K": {"mean_free_path_nm": {"along a": 9.14, "along b": 8.85, "along c": 9.76}, "current_weighted_mean_free_path_nm": {"along a": 10.1, "along b": 9.65, "along c": 10.6}}, "on_the_0_K_Fermi_surface": {"electron_phonon_coupling": 0.405, "transport_coupling": {"along a": 0.42, "along b": 0.41, "along c": 0.395}, "log_mean_phonon_meV": 35.5, "squared_plasma_energy_eV2": {"along a": 32.4, "along b": 23.1, "along c": 40.8}}}, "PBEsol": {"resistivity_uohm_cm": {"295 K": {"along a": 10.9, "along b": 14.5, "along c": 7.89, "mean": 10.4}, "373 K": {"along a": 15.0, "along b": 20.1, "along c": 10.9, "mean": 14.4}, "673 K": {"along a": 30.1, "along b": 40.9, "along c": 22.2, "mean": 29.2}}, "at_295_K": {"mean_free_path_nm": {"along a": 10.0, "along b": 9.61, "along c": 10.6}, "current_weighted_mean_free_path_nm": {"along a": 11.1, "along b": 10.5, "along c": 11.6}}, "on_the_0_K_Fermi_surface": {"electron_phonon_coupling": 0.374, "transport_coupling": {"along a": 0.382, "along b": 0.38, "along c": 0.364}, "log_mean_phonon_meV": 36.6, "squared_plasma_energy_eV2": {"along a": 31.1, "along b": 23.4, "along c": 40.5}}}, "RPBE": {"resistivity_uohm_cm": {"295 K": {"along a": 12.4, "along b": 16.7, "along c": 9.06, "mean": 12.0}, "373 K": {"along a": 17.0, "along b": 23.0, "along c": 12.5, "mean": 16.4}, "673 K": {"along a": 33.9, "along b": 46.3, "along c": 25.1, "mean": 33.0}}, "at_295_K": {"mean_free_path_nm": {"along a": 8.92, "along b": 8.62, "along c": 9.49}, "current_weighted_mean_free_path_nm": {"along a": 9.85, "along b": 9.38, "along c": 10.3}}, "on_the_0_K_Fermi_surface": {"electron_phonon_coupling": 0.386, "transport_coupling": {"along a": 0.398, "along b": 0.392, "along c": 0.376}, "log_mean_phonon_meV": 34.6, "squared_plasma_energy_eV2": {"along a": 29.4, "along b": 21.7, "along c": 37.9}}}, "r²SCAN with spin–orbit coupling": {"resistivity_uohm_cm": {"295 K": {"along a": 12.0, "along b": 16.6, "along c": 8.93, "mean": 11.7}, "373 K": {"along a": 16.5, "along b": 22.9, "along c": 12.3, "mean": 16.2}, "673 K": {"along a": 33.1, "along b": 46.3, "along c": 25.0, "mean": 32.7}}, "at_295_K": {"mean_free_path_nm": {"along a": 9.04, "along b": 8.77, "along c": 9.65}, "current_weighted_mean_free_path_nm": {"along a": 10.0, "along b": 9.57, "along c": 10.5}}, "on_the_0_K_Fermi_surface": {"electron_phonon_coupling": 0.406, "transport_coupling": {"along a": 0.421, "along b": 0.411, "along c": 0.396}, "log_mean_phonon_meV": 35.5, "squared_plasma_energy_eV2": {"along a": 32.1, "along b": 22.9, "along c": 40.3}}}}, "mean_resistivity_at_295_K": {"range_across_methods_as_percent_of_their_mean": 14.0, "over_copper's_in_the_same_functional": {"r²SCAN": 6.97, "PBEsol": 6.43, "RPBE": 6.42, "r²SCAN with spin–orbit coupling": 7.08}}, "convergence_in_r²SCAN_at_295_K": {"meshes": {"electrons": [20, 20, 20], "phonons": [4, 4, 5], "scattering": [20, 20, 20]}, "compared_with": "only a scattering mesh of half the divisions", "largest_change_of_the_resistivity_along_an_axis_percent": 0.8}, "run_times": ["r²SCAN relaxation of the crystal, with a search for lower electronic states, in the DFT code (10 atoms): 980 s on 32 vCPUs (Intel Xeon).", "PBEsol relaxation of the crystal, with a search for lower electronic states, in the DFT code (10 atoms): 340 s on 32 vCPUs (Intel Xeon).", "RPBE relaxation of the crystal, with a search for lower electronic states, in the DFT code (10 atoms): 224 s on 32 vCPUs (AMD EPYC 9755).", "r²SCAN phonons and phonon-limited resistivity, in the DFT code, 2 runs (10 atoms): 581 to 610 s each on one H100.", "PBEsol phonons and phonon-limited resistivity, in the DFT code, 2 runs (10 atoms): 271 to 274 s each on one H100.", "RPBE phonons and phonon-limited resistivity, in the DFT code, 2 runs (10 atoms): 172 to 218 s each on one H100.", "r²SCAN with spin–orbit coupling phonons and phonon-limited resistivity, in the DFT code, 2 runs (10 atoms): 4,003 to 4,264 s each on one H100.", "phonons and phonon-limited resistivity in the DFT code, with no result as it passed its time limit: 43,204 s on 32 vCPUs (AMD EPYC)."]}